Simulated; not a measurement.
{"formula": "ZrIn3", "space_group": "I4/mmm", "property": "electron–phonon coupling and superconductivity", "method": {"name": "Harmonic phonons and their coupling to the electrons by linear response in r²SCAN, without spin–orbit coupling, and then the isotropic Eliashberg equations, with an assumed μ* of 0.13, the conventional value (arXiv:cond-mat/9604124), which we take at the phonons' root mean square energy", "program": "our DFT code", "known_error": "In our tests on 39 superconductors it gave 0.3 to 5.5 times the measured transition temperature, and typically 1.3 times, on 20 its λ was typically 1.5 times the value inferred from experiment, and a few metals that hardly superconduct, or don't, got transitions of up to 12 K."}, "notes": ["The mesh of phonons stands for a supercell 12 Å wide. The electrons' smearing of 0.4 eV, with which the phonons were calculated, can hide a weak charge-density wave. For the sums over the Fermi surface, the phonons and their coupling were interpolated onto a much denser mesh.", "A transition temperature of zero means that none was found down to 0.1 K."], "caution": "The crystal's structure or ground state is in some doubt; see the notes after the results.", "values": {"electron_phonon_coupling_lambda": 0.23, "lambda_by_the_element_that_moves": {"Zr": 0.05, "In": 0.17}, "three_lowest_branches_share_of_lambda_percent": 30, "most_strongly_coupled_share_of_the_zone_that_gives_half_of_lambda_percent": 43, "superconducting_temperature_K": 0.0, "superconducting_temperature_at_other_mu_star_K": {"0.10": 0, "0.16": 0}, "superconducting_temperature_anisotropic_K": 0.0, "sommerfeld_coefficient_with_phonon_enhancement_mJ_per_K2_per_mol_of_formula_units": 3.7, "states_of_both_spins_at_fermi_level_per_eV_per_atom": 0.32, "plasma_energy_eV": 4.5, "root_mean_square_fermi_speed_1e6_m_per_s": 0.73, "coupling_weighted_logarithmic_mean_phonon_energy_meV": 13, "coupling_weighted_root_mean_square_phonon_energy_meV": 15, "lambda_times_mean_square_phonon_energy_meV2": 49, "phonon_energy_below_which_half_of_lambda_lies_meV": 13, "highest_phonon_energy_meV": 24}, "structure": {"cell": {"a": 4.255, "c": 9.888}, "sites": [["Zr", "2a", 0, 0, 0], ["In", "2b", 0, 0, 0.5], ["In", "4d", 0, 0.5, 0.25]], "relaxed_in": "r²SCAN", "starting_structure": "a calculated one from the Materials Project"}, "ground_state": {"method": "r²SCAN", "program": "our DFT code", "energy_above_hull_meV_per_atom": 0, "magnetic_order": "none"}, "notes_on_the_results": {"notes": ["With an eighth of the points on the mesh for the Fermi surface, λ comes out within 1%. The full mesh's density of states is within 3% of the converged one. The phonons' own mesh wasn't refined. At q = (0.5, 0, 0.5) in the reciprocal axes of the cell that is given, where a distortion would double the primitive cell, the phonons are merely interpolated, so an instability there could be missed.", "The remaining notes are on the crystal's structure and ground state.", "Only estimates put some other structures of this formula higher, so one may still be lower. They rest partly on a stored DFT result in ABINIT's r²SCAN, shifted by a fit to the scale of our DFT code's r²SCAN, and partly on a structure that a learned potential relaxed, and DFT didn't."]}, "run_times": {"this_property": ["Our DFT code, r²SCAN single point (4 atoms, 128 k-points): 5 s on 4 vCPUs (AMD EPYC).", "Our DFT code, r²SCAN relaxation (4 atoms, 400 k-points, 4 steps): 8 s on 4 vCPUs (AMD EPYC).", "Our DFT code, r²SCAN relaxation (4 atoms, 3,087 k-points, 3 steps): 9 s on 16 vCPUs (AMD EPYC).", "Our DFT code, r²SCAN DFPT electron–phonon coupling with its ground state, Boltzmann resistivity and Eliashberg equations (4 atoms, 432 k-points, 16-point q-mesh, 8,192-point fine k- and q-mesh): 26 min on 16 vCPUs (AMD EPYC).", "Together these used 7.0 vCPU-hours."]}}